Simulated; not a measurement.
{"formula": "LiYbW2O8", "space_group": "P2/c", "property": "relaxed structure and ground state", "method": {"name": "PBE0", "program": "dft", "in_general": "The crystal is relaxed with density functional theory in a plane-wave PAW code, using PBE0, a hybrid functional with a quarter of exact exchange, with spin. DFT starts from a learned potential's guess (PET-MAD or PET-OMat) where that lies near the starting structure, and from the starting structure too where the guess goes far. A few collinear magnetic orders are tried wherever a moment survives, and the relaxation keeps the starting symmetry unless such an order lowers it. All this is at 0 K, for perfectly ordered crystals, without zero-point energy, spin–orbit coupling, a Hubbard U or long-range dispersion forces. Here r²SCAN relaxes each crystal first and searches its magnetic orders. PBE0 then relaxes it again on a coarser k-mesh, and its energy is corrected to the usual mesh by the change that r²SCAN shows between the two. In HSE06, where we tested it, that leaves an error of about 2 meV per atom in an insulator, and up to 20 in a metal. Where both functionals give a crystal no moments and a gap of over 0.15 eV, and r²SCAN shows that the coarser mesh displaces its structure, that is corrected in the same way."}, "notes": ["Yb's 4f electrons are in the valence. Functionals often place such levels poorly, and we haven't tested PBE0 on them."], "structure": {"cell": {"a": 4.954, "b": 5.922, "c": 10.866, "beta": 114.92}, "sites": [["Li", "2e", 0, 0.2459, 0.25], ["Yb", "2f", 0.5, 0.8215, 0.25], ["W", "4g", 0.2654, 0.323, 0.0158], ["O", "4g", 0.157, 0.3938, 0.5975], ["O", "4g", 0.2289, 0.1312, 0.1329], ["O", "4g", 0.2817, 0.1421, 0.8884], ["O", "4g", 0.3457, 0.4068, 0.3895]], "relaxed_in": "PBE0", "starting_structure": "a calculated one from the Materials Project", "before_relaxation": {"space_group": "P2/c", "cell": {"a": 5.073, "b": 6.027, "c": 11.146, "beta": 114.66}, "sites": [["Li", "2e", 0, 0.2273, 0.25], ["Yb", "2f", 0.5, 0.8395, 0.25], ["W", "4g", 0.2564, 0.3289, 0.0113], ["O", "4g", 0.1605, 0.3855, 0.5946], ["O", "4g", 0.2283, 0.1484, 0.1357], ["O", "4g", 0.2799, 0.1316, 0.8921], ["O", "4g", 0.3359, 0.4095, 0.3931]]}}, "values": {"volume_Å3_per_atom": 12.05, "density_g_per_cm3": 7.76, "formation_energy_eV_per_atom": -2.504, "band_gap_eV": 5.35, "least_direct_gap_eV": 5.36, "magnetic_order": "ferromagnetic", "net_spin_moment_μB_per_formula_unit": 1.0, "largest_atomic_spin_moment_μB": 0.99}, "notes_on_the_results": {"notes": ["Relaxed LiYbW₂O₈: space group P2/c, 24 atoms in the primitive cell, 12.05 Å³ per atom, 7.76 g/cm³", "Neighbours: Li has 6 O (2 at 1.99, 2 at 2.14 and 2 at 2.78 Å) [2 more O at 3.00 Å]. Yb has 6 O (2 at 2.20, 2 at 2.21 and 2 at 2.31 Å) [YbO₆ octahedron, angles 75 to 110°]. W has 6 O at 1.77 to 2.25 Å [WO₆ octahedron, uneven bonds, angles 72 to 103°]. O1 has 2 W at 1.98 and 2.07 Å and 1 Yb at 2.21 Å. O2 has 1 W at 1.77 Å, 1 Li at 2.14 Å and 1 Yb at 2.31 Å. O3 has 1 W at 1.78 Å, 1 Yb at 2.20 Å and 1 Li at 2.78 Å. O4 has 2 W at 1.83 and 2.25 Å and 1 Li at 1.99 Å. The shortest W–W distance is 3.25 Å, Li–W 3.35 Å, Li–Yb 3.53 Å and Yb–W 3.64 Å.", "DFT ends in this structure both from the starting structure and from a learned potential's guess.", "Formation energy: −2.504 eV per atom, from bcc Li (space group Im-3m), fcc Yb (space group Fm-3m), bcc W (space group Im-3m) and O₂ molecules.", "Magnetism: undecided, since no other order was obtained on this structure. The results here are for the one that reached it, which is ferromagnetic, with a net moment of 1.00 μB per formula unit (μ₀M = 0.081 T). That doubt is from r²SCAN's search. The moments within atomic spheres, whose radii are about 0.4 of each atom's shortest bond and so grow with it, are Yb 0.99 μB. This order is the lowest that a search in r²SCAN found from 13 collinear starts. PBE0 didn't give both parallel and opposed spins in states that can be compared, so no energy between orders is given.", "This order strains the crystal by up to 0.4% and shifts atoms by up to 0.01 Å, which is averaged out in the structure above.", "r²SCAN had relaxed the crystal to 11.94 Å³ per atom.", "Band gap (PBE0): 5.35 eV, indirect, from a point near k = (0.4, 0, 0) to the zone-boundary point k = (0.5, 0, −0.5). At their nearest, the two edges' k-points lie 0.29 Å⁻¹ apart. Both edges belong to the minority spin. The least direct gap within one spin is 5.36 eV, at a point near k = (0.4, 0, 0). On this structure r²SCAN's gap is 0.87 eV, and direct, at the zone-boundary point k = (0.5, 0, −0.5). Here k is in the reciprocal axes of the conventional cell."]}, "run_times": {"this_calculation": ["The learned potential PET-MAD, first guess at the structure, which DFT may not use (24 atoms): 14 s on 4 vCPUs (Intel Xeon).", "r²SCAN single point, 23 runs (spin-polarised): from 26 s (24 atoms, 48 k-points, light settings) to 3.5 min (48 atoms, 64 k-points) on 16 vCPUs, summing to 25 min.", "r²SCAN single point (24 atoms, 48 k-points, light settings): 18 s on 4 vCPUs (AMD EPYC).", "r²SCAN relaxation, 6 runs (spin-polarised): from 2.5 min (48 atoms, 36 k-points, 2 steps) to 11 min (48 atoms, 40 k-points, 11 steps) on 16 vCPUs, summing to 36 min.", "r²SCAN relaxation (48 atoms, 36 k-points, spin-polarised, 9 steps): 20 min on 32 vCPUs (AMD EPYC).", "r²SCAN relaxation, with its SCF unconverged (48 atoms, 36 k-points, spin-polarised): 8.8 min on 16 vCPUs (Intel Xeon).", "PBE0 single point, 2 runs (48 atoms, 8 k-points, spin-polarised): 21 to 23 min each on 32 vCPUs (AMD EPYC).", "PBE0 single point (24 atoms, 30 k-points, spin-polarised): 10 min on 16 vCPUs (AMD EPYC).", "PBEsol+U single point (48 atoms, 6 k-points, spin-polarised): 52 s on 4 vCPUs (AMD EPYC).", "PBE0 relaxation (48 atoms, 8 k-points, spin-polarised, 8 steps): 84 min on 32 vCPUs (AMD EPYC).", "r²SCAN single point with band energies, 2 runs (24 atoms, 128 k-points, spin-polarised): 62 s (bands at 31 k-points) and 81 s (bands at 196 k-points) on 16 vCPUs (AMD EPYC).", "PBE0 single point with band energies (24 atoms, 30 k-points, bands at 4 k-points, spin-polarised): 13 min on 16 vCPUs (AMD EPYC).", "Together these used 104 vCPU-hours."]}}